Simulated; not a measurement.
{"formula": "Ag2MnSnSe4", "space_group": "Pmn2_1", "property": "electric field gradients and quadrupole couplings", "method": {"name": "r²SCAN+rVV10", "program": "dft", "known_error": "In our tests on 74 crystals, none a known magnet or with a U, 83 quadrupole couplings lay typically 10% from the measured ones, but small ones can be far off, and in four salts with nearly degenerate d orbitals Fe's Mössbauer splittings were mostly 1.6 to 3 times too large."}, "notes": ["The gradients are for atoms at rest. Vzz is the tensor's principal value of largest size. A coupling is the size of eQVzz/h, for the isotope's tabulated quadrupole moment Q (Stone, IAEA, INDC(NDS)-0833, 2021). A site's number counts its element's sites in the structure's order.", "Spin–orbit coupling is left out, which can move the gradients at and beside Sn. In our tests it moved some heavy elements' by next to nothing, and Bi's in Bi₂Se₃ by over half.", "The gradients are those of the magnetic state, whose order, uneven filling of the orbitals or slight distortion can give a site a gradient or an asymmetry that the structure's symmetry forbids. Where it makes a site's atoms differ, the largest is given. An NQR line leaves out the hyperfine field of that order, which would split it.", "The remaining notes are on the crystal's structure and ground state.", "Another structure of this formula, one from our own calculations in space group I-4, lies 7 meV per atom below the crystal.", "Without a U, the gap in r²SCAN+rVV10 of a compound with moments on an open d shell can be several times too narrow.", "r²SCAN+rVV10 can choose the wrong magnetic order, or give one to a crystal that really has none."], "structure": {"cell": {"a": 8.223, "b": 7.402, "c": 6.976}, "sites": [["Ag", "4b", 0.2549, 0.1804, 0], ["Mn", "2a", 0, 0.6579, 0.026], ["Sn", "2a", 0, 0.3339, 0.5194], ["Se", "2a", 0, 0.3417, 0.1538], ["Se", "2a", 0, 0.6492, 0.663], ["Se", "4b", 0.2477, 0.8409, 0.1276]], "relaxed_in": "r²SCAN+rVV10", "starting_structure": "a calculated one from the Materials Project"}, "values": {"sites": {"Ag": {"Vzz_1e21_V_per_m2": -4.17, "asymmetry": 0.4}, "Mn": {"Vzz_1e21_V_per_m2": 1.13, "asymmetry": 0.23, "Vzz_axis": "at 80° to its shortest bond (to Se)", "isotope": "55Mn", "quadrupole_coupling_size_MHz": 8.99, "highest_NQR_line_MHz": 2.67}, "Sn": {"Vzz_1e21_V_per_m2": 1.68, "asymmetry": 0.3}, "Se1": {"Vzz_1e21_V_per_m2": 28.5, "asymmetry": 0.15}, "Se2": {"Vzz_1e21_V_per_m2": 27.2, "asymmetry": 0.31}, "Se3": {"Vzz_1e21_V_per_m2": 25.8, "asymmetry": 0.07}}}, "ground_state": {"method": "r²SCAN+rVV10", "program": "dft", "energy_above_hull_meV_per_atom": 22, "magnetic_order": "antiferromagnetic"}, "notes_on_the_results": {"notes": ["By Löwdin's projections, Mn's d orbitals hold 5.35 electrons, and dxy + dx²−y² − (dxz + dyz)/2 − dz² is +0.02, with z along the axis of Vzz. These counts move charge from anions to cations, so they compare only between sites with like neighbours, and to about 0.03 electron. A positive imbalance makes Vzz more positive, but uneven p orbitals, which aren't counted, often outweigh it."]}, "run_times": {"this_property": ["r²SCAN+rVV10 single point with electric field gradients (32 atoms, 54 k-points, spin-polarised): 2.3 min on 16 vCPUs (AMD EPYC).", "r²SCAN+rVV10 single point (32 atoms, 54 k-points, spin-polarised): 3.1 min on 16 vCPUs (AMD EPYC).", "Together these used 85 vCPU-minutes."]}}